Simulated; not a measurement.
{"formula": "KAlP2S6", "space_group": "Fdd2", "property": "electric field gradients and quadrupole couplings", "method": {"name": "r²SCAN+rVV10", "program": "dft", "known_error": "In our tests on 74 crystals, 83 quadrupole couplings of various elements lay typically 10% from the measured ones, and within 25% four times in five, though small ones can be far off."}, "notes": ["The gradients are for atoms at rest. Vzz is the tensor's principal value of largest size. A coupling is the size of eQVzz/h, for the isotope's tabulated quadrupole moment Q (Stone, IAEA, INDC(NDS)-0833, 2021). A site's number counts its element's sites in the structure's order.", "The remaining notes are on the crystal's structure and ground state.", "The gap in r²SCAN+rVV10 is typically 20 to 30% too narrow, by our tests."], "structure": {"cell": {"a": 9.008, "b": 10.78, "c": 21.023}, "sites": [["K", "8a", 0, 0, 0], ["Al", "8a", 0, 0, 0.3513], ["P", "16b", 0.1032, 0.439, 0.6903], ["S", "16b", 0.0111, 0.2297, 0.3666], ["S", "16b", 0.0478, 0.2581, 0.6784], ["S", "16b", 0.0528, 0.2247, 0.5267]], "relaxed_in": "r²SCAN+rVV10", "starting_structure": "a guess, made by putting other elements into another crystal's structure, and relaxing or resizing it with learned potentials"}, "values": {"sites": {"K": {"Vzz_1e21_V_per_m2": -1.27, "asymmetry": 0.75, "isotope": "39K", "quadrupole_coupling_size_MHz": 1.84, "highest_NQR_line_MHz": 1.01}, "Al": {"Vzz_1e21_V_per_m2": 0.99, "asymmetry": 0.45, "Vzz_axis": "at 86° to its shortest bond (to S)", "isotope": "27Al", "quadrupole_coupling_size_MHz": 3.51, "highest_NQR_line_MHz": 1.02}, "P": {"Vzz_1e21_V_per_m2": -0.36, "asymmetry": 0.52}, "S1": {"Vzz_1e21_V_per_m2": 18.8, "asymmetry": 0.39, "isotope": "33S", "quadrupole_coupling_size_MHz": 31.5, "highest_NQR_line_MHz": 16.2}, "S2": {"Vzz_1e21_V_per_m2": 18.5, "asymmetry": 0.47, "isotope": "33S", "quadrupole_coupling_size_MHz": 31.1, "highest_NQR_line_MHz": 16.1}, "S3": {"Vzz_1e21_V_per_m2": 18.0, "asymmetry": 0.49, "isotope": "33S", "quadrupole_coupling_size_MHz": 30.2, "highest_NQR_line_MHz": 15.7}}}, "ground_state": {"method": "r²SCAN+rVV10", "program": "dft", "energy_above_hull_meV_per_atom": 7, "magnetic_order": "none"}, "notes_on_the_results": {"notes": ["By Löwdin's projections, Al's p orbital along the axis of Vzz holds 0.55 electrons, and the two across it 0.57 each on average. These counts move charge from anions to cations, so they compare only between sites with like neighbours, and to about 0.03 electron. In our tests an imbalance of under 0.2 electron followed the gradient poorly.", "The remaining notes are on the crystal's structure and ground state.", "Another structure of this formula, one from our own calculations in space group Fdd2 too but with its atoms arranged differently, lies 5 meV per atom below the crystal."]}, "run_times": {"this_property": ["r²SCAN+rVV10 single point with electric field gradients (20 atoms, 96 k-points): 13 s on 16 vCPUs (Intel Xeon).", "r²SCAN+rVV10 single point (20 atoms, 96 k-points): 12 s on 16 vCPUs (AMD EPYC).", "Together these used 6.7 vCPU-minutes."]}}